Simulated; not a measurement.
{"series": "Ions by the loss of X from Fe(CO)X2, in the gas", "what_changes": "the ligand X", "about": "These values are gathered from the members' own records, and the series may have further members that aren't given here. A pair of members is compared in the methods that have both. The methods disagree on it if two put it in opposite orders, each by more than any stated margin, and it's otherwise too close to tell if one is within that margin. Signs are counted likewise. A percentage is null where the mean size is within the margin. Agreement between methods doesn't show that they're right.", "quantities": [{"quantity": "the threshold at 0 K of dissociative attachment, with the electron on what is lost, in eV", "methods_and_checks": ["A threshold is the least energy that an electron has to bring for the parts at rest, with no barrier or resonance calculated, and a negative one means that the step gives out energy. Single points in PySCF, in a triple-zeta basis with diffuse functions (quadruple zeta for CCSD(T)), on ωB97X-D3(BJ) structures, with a shared spin–orbit shift and, unless the value is vertical, zero-point energy. A member may never have been made. Each ion has the lowest form that any start reached. Other isomers weren't searched for, and may lie lower. Thresholds of attachment aren't checked against measurements."], "members": [{"member": "e⁻ + FeH2(CO) → FeH(CO) + H⁻ (X = H)", "note": "The methods disagree on the spin of FeH2(CO): the triplet is lower in r²SCAN-D4 and B2GP-PLYP-D3(BJ), by up to 0.25 eV. The relaxed FeH2(CO) is taken as the quintet in every method. In the reference determinant of B2GP-PLYP-D3(BJ), FeH(CO) is a mixture of spins (⟨S²⟩ is 4.07, against 3.75 for a pure quartet), which makes B2GP-PLYP-D3(BJ) less sure.", "ωB97M-V": 1.2, "PBE0-D3(BJ)": 1.1, "r²SCAN-D4": 0.92, "B2GP-PLYP-D3(BJ)": 0.93, "CCSD(T)": 1.14}, {"member": "e⁻ + FeF2(CO) → FeF(CO) + F⁻ (X = F)", "note": "In the reference determinant of B2GP-PLYP-D3(BJ), FeF(CO) is a mixture of spins (⟨S²⟩ is 4.07, against 3.75 for a pure quartet), which makes B2GP-PLYP-D3(BJ) less sure.", "ωB97M-V": 1.67, "PBE0-D3(BJ)": 1.46, "r²SCAN-D4": 1.22, "B2GP-PLYP-D3(BJ)": 1.29, "CCSD(T)": 1.66}, {"member": "e⁻ + FeCl2(CO) → FeCl(CO) + Cl⁻ (X = Cl)", "note": "In the reference determinant of B2GP-PLYP-D3(BJ), FeCl(CO) is a mixture of spins (⟨S²⟩ is 4.22, against 3.75 for a pure quartet), which makes B2GP-PLYP-D3(BJ) less sure.", "ωB97M-V": 0.15, "PBE0-D3(BJ)": 0.0, "r²SCAN-D4": -0.21, "B2GP-PLYP-D3(BJ)": 0.3, "CCSD(T)": 0.12}, {"member": "e⁻ + FeBr2(CO) → FeBr(CO) + Br⁻ (X = Br)", "ωB97M-V": -0.21, "PBE0-D3(BJ)": -0.34, "r²SCAN-D4": -0.53, "B2GP-PLYP-D3(BJ)": -0.56, "CCSD(T)": -0.26}, {"member": "e⁻ + FeI2(CO) → FeI(CO) + I⁻ (X = I)", "ωB97M-V": -0.68, "PBE0-D3(BJ)": -0.75, "r²SCAN-D4": -0.9, "B2GP-PLYP-D3(BJ)": -0.97, "CCSD(T)": -0.71}], "agreement": {"margin": 0.05, "all methods": {"on_each_member's_sign": {"agree": 4, "disagree": 1}, "on_each_pair's_order": {"agree": 10, "disagree": 0}}, "PBE0-D3(BJ) against ωB97M-V": {"on_each_member's_sign": {"agree": 4, "disagree": 0, "too_close_to_tell": 1}, "on_each_pair's_order": {"agree": 10, "disagree": 0}, "mean_difference": -0.132, "mean_absolute_difference_as_percent_of_the_mean_size": 16.9, "mean_absolute_difference_in_changes_between_members_as_percent_of_their_mean_size": 5.4}, "r²SCAN-D4 against ωB97M-V": {"on_each_member's_sign": {"agree": 4, "disagree": 1}, "on_each_pair's_order": {"agree": 10, "disagree": 0}, "mean_difference": -0.326, "mean_absolute_difference_as_percent_of_the_mean_size": 41.7, "mean_absolute_difference_in_changes_between_members_as_percent_of_their_mean_size": 8.8}, "B2GP-PLYP-D3(BJ) against ωB97M-V": {"on_each_member's_sign": {"agree": 5, "disagree": 0}, "on_each_pair's_order": {"agree": 10, "disagree": 0}, "mean_difference": -0.228, "mean_absolute_difference_as_percent_of_the_mean_size": 36.8, "mean_absolute_difference_in_changes_between_members_as_percent_of_their_mean_size": 18.7}, "CCSD(T) against ωB97M-V": {"on_each_member's_sign": {"agree": 5, "disagree": 0}, "on_each_pair's_order": {"agree": 10, "disagree": 0}, "mean_difference": -0.036, "mean_absolute_difference_as_percent_of_the_mean_size": 4.6, "mean_absolute_difference_in_changes_between_members_as_percent_of_their_mean_size": 2.0}}}, {"quantity": "the threshold at 0 K of dissociative ionisation, in eV", "methods_and_checks": ["A threshold is the least energy that an electron has to bring for the parts at rest, with no barrier or resonance calculated, and a negative one means that the step gives out energy. Single points in PySCF, in a triple-zeta basis with diffuse functions (quadruple zeta for CCSD(T)), on ωB97X-D3(BJ) structures, with a shared spin–orbit shift and, unless the value is vertical, zero-point energy. A member may never have been made. Each ion has the lowest form that any start reached. Other isomers weren't searched for, and may lie lower. The check that follows covers only the members that are marked as within it. On 16 measured thresholds of dissociative ionisation (of halomethanes, three hydrides and three carbonyls), ωB97M-V is off by a mean of 0.25 eV (2.1%), which passes the limit of 3% that was set beforehand, as do its trends."], "members": [{"member": "e⁻ + FeH2(CO) → FeH(CO)⁺ + H + 2 e⁻ (X = H)", "note": "The methods disagree on the spin of FeH2(CO): the triplet is lower in r²SCAN-D4 and B2GP-PLYP-D3(BJ), by up to 0.25 eV. The relaxed FeH2(CO) is taken as the quintet in every method.", "ωB97M-V": 9.61, "PBE0-D3(BJ)": 9.57, "r²SCAN-D4": 9.92, "B2GP-PLYP-D3(BJ)": 9.44, "CCSD(T)": 9.65}, {"member": "e⁻ + FeF2(CO) → FeF(CO)⁺ + F + 2 e⁻ (X = F)", "ωB97M-V": 12.82, "PBE0-D3(BJ)": 12.72, "r²SCAN-D4": 13.0, "B2GP-PLYP-D3(BJ)": 12.76, "CCSD(T)": 12.89}, {"member": "e⁻ + FeCl2(CO) → FeCl(CO)⁺ + Cl + 2 e⁻ (X = Cl)", "ωB97M-V": 11.75, "PBE0-D3(BJ)": 11.73, "r²SCAN-D4": 11.94, "B2GP-PLYP-D3(BJ)": 11.66, "CCSD(T)": 11.74}, {"member": "e⁻ + FeBr2(CO) → FeBr(CO)⁺ + Br + 2 e⁻ (X = Br)", "ωB97M-V": 11.03, "PBE0-D3(BJ)": 11.11, "r²SCAN-D4": 11.32, "B2GP-PLYP-D3(BJ)": 11.04, "CCSD(T)": 11.1}, {"member": "e⁻ + FeI2(CO) → FeI(CO)⁺ + I + 2 e⁻ (X = I)", "note": "The spin–orbit shift, which is only rough for a transition metal's ions, is 0.30 eV for this value.", "ωB97M-V": 10.26, "PBE0-D3(BJ)": 10.37, "r²SCAN-D4": 10.53, "B2GP-PLYP-D3(BJ)": 10.3, "CCSD(T)": 10.29}], "agreement": {"margin": 0.05, "all methods": {"on_each_member's_sign": {"agree": 5, "disagree": 0}, "on_each_pair's_order": {"agree": 10, "disagree": 0}}, "PBE0-D3(BJ) against ωB97M-V": {"on_each_member's_sign": {"agree": 5, "disagree": 0}, "on_each_pair's_order": {"agree": 10, "disagree": 0}, "mean_difference": 0.006, "mean_absolute_difference_as_percent_of_the_mean_size": 0.6, "mean_absolute_difference_in_changes_between_members_as_percent_of_their_mean_size": 6.8}, "r²SCAN-D4 against ωB97M-V": {"on_each_member's_sign": {"agree": 5, "disagree": 0}, "on_each_pair's_order": {"agree": 10, "disagree": 0}, "mean_difference": 0.248, "mean_absolute_difference_as_percent_of_the_mean_size": 2.2, "mean_absolute_difference_in_changes_between_members_as_percent_of_their_mean_size": 4.6}, "B2GP-PLYP-D3(BJ) against ωB97M-V": {"on_each_member's_sign": {"agree": 5, "disagree": 0}, "on_each_pair's_order": {"agree": 10, "disagree": 0}, "mean_difference": -0.054, "mean_absolute_difference_as_percent_of_the_mean_size": 0.7, "mean_absolute_difference_in_changes_between_members_as_percent_of_their_mean_size": 6.6}, "CCSD(T) against ωB97M-V": {"on_each_member's_sign": {"agree": 5, "disagree": 0}, "on_each_pair's_order": {"agree": 10, "disagree": 0}, "mean_difference": 0.04, "mean_absolute_difference_as_percent_of_the_mean_size": 0.4, "mean_absolute_difference_in_changes_between_members_as_percent_of_their_mean_size": 2.5}}}, {"quantity": "the threshold at 0 K of dissociative attachment, with the electron on what remains, in eV", "methods_and_checks": ["A threshold is the least energy that an electron has to bring for the parts at rest, with no barrier or resonance calculated, and a negative one means that the step gives out energy. Single points in PySCF, in a triple-zeta basis with diffuse functions (quadruple zeta for CCSD(T)), on ωB97X-D3(BJ) structures, with a shared spin–orbit shift and, unless the value is vertical, zero-point energy. A member may never have been made. Each ion has the lowest form that any start reached. Other isomers weren't searched for, and may lie lower. Thresholds of attachment aren't checked against measurements."], "members": [{"member": "e⁻ + FeH2(CO) → FeH(CO)⁻ + H (X = H)", "note": "The methods disagree on the spin of FeH2(CO): the triplet is lower in r²SCAN-D4 and B2GP-PLYP-D3(BJ), by up to 0.25 eV. The relaxed FeH2(CO) is taken as the quintet in every method. CCSD(T) is unsure, since its triples move it by 0.62 eV for this value. Its own record has more doubts.", "ωB97M-V": 1.12, "PBE0-D3(BJ)": 0.88, "r²SCAN-D4": 0.7, "B2GP-PLYP-D3(BJ)": 1.22, "CCSD(T)": 0.8}, {"member": "e⁻ + FeF2(CO) → FeF(CO)⁻ + F (X = F)", "note": "In ωB97M-V, FeF(CO)⁻ is a mixture of spins (⟨S²⟩ is 2.54, against 2.00 for a pure triplet), and no energy is corrected for that.", "ωB97M-V": 3.75, "PBE0-D3(BJ)": 3.47, "r²SCAN-D4": 3.22, "B2GP-PLYP-D3(BJ)": 3.84, "CCSD(T)": 3.49}, {"member": "e⁻ + FeCl2(CO) → FeCl(CO)⁻ + Cl (X = Cl)", "note": "In ωB97M-V, FeCl(CO)⁻ is a mixture of spins (⟨S²⟩ is 2.46, against 2.00 for a pure triplet), and no energy is corrected for that.", "ωB97M-V": 2.32, "PBE0-D3(BJ)": 2.16, "r²SCAN-D4": 1.9, "B2GP-PLYP-D3(BJ)": 2.31, "CCSD(T)": 1.98}, {"member": "e⁻ + FeBr2(CO) → FeBr(CO)⁻ + Br (X = Br)", "note": "In ωB97M-V, FeBr(CO)⁻ is a mixture of spins (⟨S²⟩ is 2.44, against 2.00 for a pure triplet), and no energy is corrected for that.", "ωB97M-V": 1.57, "PBE0-D3(BJ)": 1.54, "r²SCAN-D4": 1.31, "B2GP-PLYP-D3(BJ)": 1.66, "CCSD(T)": 1.3}, {"member": "e⁻ + FeI2(CO) → FeI(CO)⁻ + I (X = I)", "note": "In ωB97M-V, FeI(CO)⁻ is a mixture of spins (⟨S²⟩ is 2.41, against 2.00 for a pure triplet), and no energy is corrected for that.", "ωB97M-V": 0.77, "PBE0-D3(BJ)": 0.81, "r²SCAN-D4": 0.59, "B2GP-PLYP-D3(BJ)": 0.89, "CCSD(T)": 0.51}], "agreement": {"margin": 0.05, "all methods": {"on_each_member's_sign": {"agree": 5, "disagree": 0}, "on_each_pair's_order": {"agree": 10, "disagree": 0}}, "PBE0-D3(BJ) against ωB97M-V": {"on_each_member's_sign": {"agree": 5, "disagree": 0}, "on_each_pair's_order": {"agree": 10, "disagree": 0}, "mean_difference": -0.134, "mean_absolute_difference_as_percent_of_the_mean_size": 7.9, "mean_absolute_difference_in_changes_between_members_as_percent_of_their_mean_size": 11.9}, "r²SCAN-D4 against ωB97M-V": {"on_each_member's_sign": {"agree": 5, "disagree": 0}, "on_each_pair's_order": {"agree": 10, "disagree": 0}, "mean_difference": -0.362, "mean_absolute_difference_as_percent_of_the_mean_size": 19.0, "mean_absolute_difference_in_changes_between_members_as_percent_of_their_mean_size": 12.0}, "B2GP-PLYP-D3(BJ) against ωB97M-V": {"on_each_member's_sign": {"agree": 5, "disagree": 0}, "on_each_pair's_order": {"agree": 10, "disagree": 0}, "mean_difference": 0.078, "mean_absolute_difference_as_percent_of_the_mean_size": 4.3, "mean_absolute_difference_in_changes_between_members_as_percent_of_their_mean_size": 3.8}, "CCSD(T) against ωB97M-V": {"on_each_member's_sign": {"agree": 5, "disagree": 0}, "on_each_pair's_order": {"agree": 10, "disagree": 0}, "mean_difference": -0.29, "mean_absolute_difference_as_percent_of_the_mean_size": 15.2, "mean_absolute_difference_in_changes_between_members_as_percent_of_their_mean_size": 3.1}}}]}